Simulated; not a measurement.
{"formula": "Fr2RbInF6", "space_group": "Fm-3m", "property": "refractive index and optical absorption", "method": {"name": "r²SCAN by independent particles, moved to HSE06's gap, without excitons, local fields, phonons or spin–orbit coupling", "program": "dft", "known_error": "In our tests on 54 crystals with direct gaps over 1.2 eV, it missed the refractive index measured below the gap by 3% on average, while Abbe numbers were about a quarter too high, and absorption near the edge was often only half the measured."}, "notes": ["The onsets rest on HSE06's gap, which is too narrow in such halides, and leave out excitons, which lower a real edge and so take back part of that error. In our tests on five, that gap lay from 1.5 eV under the measured edge of absorption to 0.3 above it.", "The remaining notes are on the crystal's structure and ground state.", "Nearly all the compounds of Fr from which the hull is built are copies of like elements' compounds, so a missing competing phase is likelier than usual.", "The gap of a halide in r²SCAN is typically 25 to 35% too narrow, by our tests."], "caution": "Some of these results are doubtful; see the notes after them.", "structure": {"cell": {"a": 9.529}, "sites": [["Fr", "8c", 0.25, 0.25, 0.25], ["Rb", "4a", 0, 0, 0], ["In", "4b", 0.5, 0.5, 0.5], ["F", "24e", 0.2815, 0, 0]], "relaxed_in": "r²SCAN", "starting_structure": "a guess, made by putting other elements into another crystal's structure, with its cell estimated from like compounds, by learned potentials and a fit to DFT's volumes"}, "values": {"refractive_index_at_long_wavelengths": 1.52, "electronic_permittivity": 2.3, "refractive_index_at_589_nm": 1.52, "abbe_number": 83, "onset_of_direct_absorption_at_1_per_μm_eV": 7.77, "onset_above_band_gap_eV": 0.47, "onset_of_direct_absorption_at_10_per_μm_eV": 8.34, "direct_absorption_at_589_nm_per_μm": 0, "efficiency_of_an_ideal_solar_cell_0.5_μm_thick_by_direct_absorption_percent": 0.0}, "ground_state": {"method": "r²SCAN", "program": "dft", "energy_above_hull_meV_per_atom": 0, "magnetic_order": "none"}, "notes_on_the_results": {"notes": ["Every transition is moved up by 1.30 eV, which makes the least direct gap 7.64 eV, as in HSE06. The band gap in HSE06 is 7.31 eV, and without phonons nothing is absorbed between the two.", "The transition across r²SCAN's least direct gap, at Γ, is forbidden or nearly so: its Kane energy 2|p|²/m is under 0.01 eV. The first transition at that point whose mean Kane energy is 1 eV or more lies 0.15 eV higher.", "Up to 15 eV, the mean ε₂, smoothed by 0.1 eV, has peaks of 1.6 at 9.4 eV, 2.1 at 11.6 eV and 3.4 at 13.8 eV.", "Spin–orbit coupling, which is left out, narrows the least direct gap by 0.23 eV, and may move the onsets by as much."]}, "run_times": {"this_property": ["HSE06 single point with band energies (10 atoms, 3×3×3 k-mesh, bands at 3 k-points): 7 s on 16 vCPUs (AMD EPYC).", "r²SCAN single point with independent-particle optics, 2 runs (10 atoms, 5×5×5 k-mesh): 7 s (1 k-point for the optics, 27 empty bands) and 2.0 min (45 empty bands, k·p interpolation between the k-points) on 4 vCPUs.", "Together these used 10 vCPU-minutes."]}}